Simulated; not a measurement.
{"formula": "Gd11Y5O24", "space_group": "C2", "property": "vacancy", "of": {"defect": "O vacancy", "site": ["O", "4c", 0.0976, 0.3463, 0.9868], "charge": 0}, "method": {"name": "r²SCAN supercell, relaxed in a fixed cell", "program": "dft", "known_error": "In 25 pure metals the vacancy's energy was 0.3 eV from the measured one on average and up to 1.1 eV off, and O's in twelve oxides 0.8 eV and up to 1.9; no alloy or metallic compound was checked, and of magnetic compounds only two oxides, whose O vacancies were 0.3 and 0.9 eV too high."}, "notes": ["It is in a ferrimagnetic supercell of 80 atoms that repeats every 10.7 Å.", "In the compound the chemical potential of O is at most its element's, and wherever it is lower, the vacancy costs less by as much.", "Only the neutral defect was calculated, though in a crystal with a gap a charged one may cost less.", "An element's sites are numbered in the order in which the structure lists them.", "The remaining notes are on the crystal's structure and ground state.", "The gap in r²SCAN is typically 20 to 30% too narrow, by our tests.", "r²SCAN can choose the wrong magnetic order, or give one to a crystal that really has none."], "values": {"formation_energy_with_its_atom_put_in_its_element_eV": 6.85, "the_same_with_no_atom_moved_eV": 6.99, "element_as": "O₂ molecules", "change_of_net_moment_muB": 0.0}, "structure": {"cell": {"a": 15.182, "b": 10.738, "c": 10.741, "beta": 134.95}, "sites": [["Gd", "2a", 0, -0.0003, 0], ["Gd", "2a", 0, 0.5, 0], ["Gd", "2b", 0, 0.4355, 0.5], ["Gd", "4c", 0.2173, 0.9673, 0.4679], ["Gd", "4c", 0.2181, 0.4677, 0.9682], ["Gd", "4c", 0.2495, 0.217, 0.7171], ["Gd", "4c", 0.2498, 0.7182, 0.7816], ["Y", "2b", 0, 0.9346, 0.5], ["Y", "4c", 0.0005, 0.217, 0.7499], ["Y", "4c", -0.0002, 0.7181, 0.2502], ["O", "4c", 0.0962, 0.0871, 0.4871], ["O", "4c", 0.0976, 0.3463, 0.9868], ["O", "4c", 0.0978, 0.5892, 0.7084], ["O", "4c", 0.0978, 0.8463, 0.2086], ["O", "4c", 0.1279, 0.8588, 0.7786], ["O", "4c", 0.1288, 0.0783, 0.9769], ["O", "4c", 0.1287, 0.3563, 0.4761], ["O", "4c", 0.1288, 0.5782, 0.2814], ["O", "4c", 0.1375, 0.816, 0.5175], ["O", "4c", 0.1394, 0.6204, 0.0179], ["O", "4c", 0.1396, 0.1202, 0.2616], ["O", "4c", 0.1396, 0.3155, 0.7608]], "relaxed_in": "r²SCAN", "starting_structure": "a guess, made by putting other elements into another crystal's structure, and relaxing or resizing it with learned potentials"}, "ground_state": {"method": "r²SCAN", "program": "dft", "energy_above_hull_meV_per_atom": 0, "magnetic_order": "ferrimagnetic"}, "notes_on_the_results": {"notes": ["Of the sites that DFT relaxed, the cheapest is O2.", "Relaxing moves the nearest atoms: 3 Gd by 0.05 Å outwards on average; 1 Y by 0.08 Å outwards.", "The crystal's gap in r²SCAN is 4.11 eV, and the vacancy leaves 2.0 electrons in it, about 3.1 eV above the valence band.", "A learned potential (PET-OMat) gave DFT its first guesses, and found no other low minimum by pushing the atoms around this vacancy. Also relaxed: O8, at the same energy (its largest move is Gd's 0.10 Å and its highest filled level lies about 3.1 eV above the valence band); O11, at the same energy (its largest move is Gd's 0.10 Å and its highest filled level lies about 3.1 eV above the valence band); O10, 0.01 eV higher (its largest move is Gd's 0.10 Å and its highest filled level lies about 3.1 eV above the valence band); O7, 0.01 eV higher; O4, 0.01 eV higher; O3, 0.01 eV higher; O12, 0.01 eV higher; O6, 0.02 eV higher; O1, 0.02 eV higher; O5, 0.03 eV higher; O9, 0.03 eV higher."]}, "run_times": {"this_property": ["The learned potential PET-OMat, relaxations of a supercell with a vacancy (79 atoms, 12 defect positions): 1.7 min on 16 vCPUs (AMD EPYC).", "r²SCAN relaxation in a fixed cell, 13 runs (4 k-points, spin-polarised): from 45 s (80 atoms, 4 steps) to 3.7 min (79 atoms, 7 steps) on 16 vCPUs, summing to 27 min.", "r²SCAN single point, 25 runs (spin-polarised): from 34 s (79 atoms, 4 k-points) to 8.3 min (79 atoms, 16 k-points) on 16 vCPUs, summing to 71 min.", "r²SCAN single point (40 atoms, 2×2×2 k-mesh, spin-polarised): 56 s on 4 vCPUs (Intel Xeon).", "Together these used 27 vCPU-hours.", "Its runs, timed or not, include those on the perfect crystal, but not any shared ones behind its element's energy."]}}